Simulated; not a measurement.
{"formula": "CaB3O4(OH)3", "space_group": "P2_1/c", "property": "electric field gradients and quadrupole couplings", "method": {"name": "r²SCAN", "program": "dft", "known_error": "In our tests on 74 crystals, 83 quadrupole couplings of various elements lay typically 10% from the measured ones, and within 25% four times in five, though small ones can be far off."}, "notes": ["The gradients are for atoms at rest. Vzz is the tensor's principal value of largest size. A coupling is the size of eQVzz/h, for the isotope's tabulated quadrupole moment Q (Stone, IAEA, INDC(NDS)-0833, 2021). A site's number counts its element's sites in the structure's order.", "Our tests had no ²H. Where water or a CH₃, NH₃ or NH₄ group turns, a measured coupling is an average, and can be far smaller.", "The remaining notes are on the crystal's structure and ground state.", "The gap in r²SCAN is typically 20 to 30% too narrow, by our tests."], "caution": "Some of these results are doubtful; see the notes after them.", "values": {"sites": {"Ca": {"Vzz_1e21_V_per_m2": -2.6, "asymmetry": 0.95, "isotope": "43Ca", "quadrupole_coupling_size_MHz": 2.57, "highest_NQR_line_MHz": 0.497}, "H1": {"Vzz_1e21_V_per_m2": 2.85, "asymmetry": 0.06, "isotope": "2H", "quadrupole_coupling_size_MHz": 0.197, "highest_NQR_line_MHz": 0.15}, "H2": {"Vzz_1e21_V_per_m2": 4.11, "asymmetry": 0.05, "isotope": "2H", "quadrupole_coupling_size_MHz": 0.284, "highest_NQR_line_MHz": 0.217}, "H3": {"Vzz_1e21_V_per_m2": 2.98, "asymmetry": 0.12, "isotope": "2H", "quadrupole_coupling_size_MHz": 0.206, "highest_NQR_line_MHz": 0.16}, "B1": {"Vzz_1e21_V_per_m2": 0.34, "asymmetry": 0.34, "Vzz_axis": "at 77° to its shortest bond (to O)", "isotope": "11B", "quadrupole_coupling_size_MHz": 0.333, "highest_NQR_line_MHz": 0.17}, "B2": {"Vzz_1e21_V_per_m2": -0.35, "asymmetry": 0.59, "Vzz_axis": "at 37° to its shortest bond (to O)", "isotope": "11B", "quadrupole_coupling_size_MHz": 0.348, "highest_NQR_line_MHz": 0.184}, "B3": {"Vzz_1e21_V_per_m2": 2.53, "asymmetry": 0.09, "Vzz_axis": "at 90° to its shortest bond (to O)", "isotope": "11B", "quadrupole_coupling_size_MHz": 2.48, "highest_NQR_line_MHz": 1.24}, "O1": {"Vzz_1e21_V_per_m2": 9.91, "asymmetry": 0.68, "isotope": "17O", "quadrupole_coupling_size_MHz": 6.13, "highest_NQR_line_MHz": 1.71}, "O2": {"Vzz_1e21_V_per_m2": 8.71, "asymmetry": 0.57, "isotope": "17O", "quadrupole_coupling_size_MHz": 5.39, "highest_NQR_line_MHz": 1.53}, "O3": {"Vzz_1e21_V_per_m2": 12.2, "asymmetry": 0.64, "isotope": "17O", "quadrupole_coupling_size_MHz": 7.57, "highest_NQR_line_MHz": 2.12}, "O4": {"Vzz_1e21_V_per_m2": 9.52, "asymmetry": 0.94, "isotope": "17O", "quadrupole_coupling_size_MHz": 5.89, "highest_NQR_line_MHz": 1.57}, "O5": {"Vzz_1e21_V_per_m2": 8.41, "asymmetry": 0.26, "isotope": "17O", "quadrupole_coupling_size_MHz": 5.21, "highest_NQR_line_MHz": 1.54}, "O6": {"Vzz_1e21_V_per_m2": 8.88, "asymmetry": 0.48, "isotope": "17O", "quadrupole_coupling_size_MHz": 5.49, "highest_NQR_line_MHz": 1.58}, "O7": {"Vzz_1e21_V_per_m2": 8.3, "asymmetry": 0.45, "isotope": "17O", "quadrupole_coupling_size_MHz": 5.14, "highest_NQR_line_MHz": 1.49}}}, "structure": {"cell": {"a": 7.225, "b": 8.113, "c": 8.356, "beta": 98.13}, "sites": [["Ca", "4e", 0.0745, 0.2074, 0.3869], ["H", "4e", 0.1346, 0.6153, 0.4219], ["H", "4e", 0.3134, 0.5487, 0.116], ["H", "4e", 0.3525, 0.0474, 0.9335], ["B", "4e", 0.2208, 0.648, 0.8878], ["B", "4e", 0.3108, 0.039, 0.168], ["B", "4e", 0.4845, 0.1911, 0.7165], ["O", "4e", 0.0765, 0.7218, 0.3832], ["O", "4e", 0.1684, 0.5452, 0.7455], ["O", "4e", 0.2023, 0.5453, 0.0366], ["O", "4e", 0.2445, 0.0552, 0.994], ["O", "4e", 0.3389, 0.2075, 0.2406], ["O", "4e", 0.4028, 0.7234, 0.8965], ["O", "4e", 0.4906, 0.5499, 0.6927]], "relaxed_in": "r²SCAN", "starting_structure": "a measured one from the Crystallography Open Database"}, "ground_state": {"method": "r²SCAN", "program": "dft", "energy_above_hull_meV_per_atom": 0, "magnetic_order": "none"}, "notes_on_the_results": {"notes": ["By Löwdin's projections, B1's p orbital along the axis of Vzz holds 0.58 electrons, and the two across it 0.59 each on average; B2's p orbital along the axis of Vzz holds 0.58 electrons, and the two across it 0.58 each on average; B3's p orbital along the axis of Vzz holds 0.53 electrons, and the two across it 0.62 each on average. These counts move charge from anions to cations, so they compare only between sites with like neighbours, and to about 0.03 electron. In our tests an imbalance of under 0.2 electron followed the gradient poorly.", "Where the asymmetry is near 1, Vzz's sign and axis say little."]}, "run_times": {"this_property": ["r²SCAN single point with electric field gradients (56 atoms, 90 k-points): 20 s on 16 vCPUs (AMD EPYC).", "r²SCAN single point (56 atoms, 90 k-points): 35 s on 16 vCPUs (AMD EPYC).", "Together these used 15 vCPU-minutes."]}}